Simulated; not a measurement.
{"formula": "Sr2MgAg16", "space_group": "R3m", "property": "plasma frequency and Fermi velocity", "method": {"name": "r²SCAN", "program": "The DFT code and BoltzTraP2 26.3.1", "known_error": "In our tests on 28 metals, its plasma frequencies missed the measured ones by 13% in the median and were mostly too high, most of all in the magnets Fe and FeSn, at 1.7 and 2.6 times the measured."}, "notes": ["BoltzTraP2 interpolated the bands from 3488 irreducible k-points. The sums over the Fermi surface are at 300 K, without spin–orbit coupling. The plasma frequency is Drude's, unscreened. All electrons are taken to have one mean free path λ, which isn't calculated. Correlations that make electrons heavier are left out."], "values": {"plasma_frequency_eV": 5.29, "rms_fermi_velocity_1e5_m_per_s": 8.36, "resistivity_times_mean_free_path_1e-16_ohm_m2": 15.6, "lowest_plasma_frequency_eV": 5.0, "highest_plasma_frequency_eV": 5.84, "resistivity_times_mean_free_path_along_best_axis_1e-16_ohm_m2": 13.8, "resistivity_times_mean_free_path_along_worst_axis_1e-16_ohm_m2": 16.7}, "structure": {"cell": {"a": 9.653, "c": 14.216}, "sites": [["Sr", "3a", 0, 0, 0], ["Sr", "3a", 0, 0, 0.3123], ["Mg", "3a", 0, 0, 0.5678], ["Ag", "3a", 0, 0, 0.7599], ["Ag", "9b", 0.1655, 0.8345, 0.4932], ["Ag", "9b", 0.1667, 0.8333, 0.1461], ["Ag", "9b", 0.1664, 0.8336, 0.8399], ["Ag", "18c", 0.0353, 0.3687, 0.3269]], "relaxed_in": "r²SCAN", "starting_structure": "a calculated one from the Alexandria database"}, "ground_state": {"method": "r²SCAN", "program": "dft", "energy_above_hull_meV_per_atom": 16, "magnetic_order": "none"}, "notes_on_the_results": {"notes": ["The plasma frequency is 5.00 eV in the ab plane and 5.84 along c, with a root mean square of 5.29. On their own k-mesh, these sums have 0.31 states per eV and atom at the Fermi level.", "The resistivity times λ is 16.7 × 10⁻¹⁶ Ω m² in the ab plane and 13.8 along c, with a harmonic mean of 15.6."]}, "run_times": {"this_property": ["r²SCAN single point with band energies, 17 runs (19 atoms, 112 k-points): from 25 s (bands at 31 k-points) to 6.5 min (bands at 582 k-points) on 16 vCPUs, summing to 47 min.", "BoltzTraP2, band interpolation and Boltzmann transport, 5 runs (19 atoms, 6 bands): from 6 s (182 irreducible k-points) to 12 s (1,248 irreducible k-points) on 4 vCPUs (AMD EPYC), summing to 42 s.", "BoltzTraP2, band interpolation and Boltzmann transport (19 atoms, 6 bands, 3,488 irreducible k-points): 42 s on 32 vCPUs (AMD EPYC).", "Together these used 13 vCPU-hours."]}}